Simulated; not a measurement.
{"formula": "HgBeS2", "space_group": "I-42d", "property": "Raman spectrum", "method": {"name": "harmonic modes at Γ, from force constants, Born charges and Raman tensors by perturbation theory in r²SCAN, with Placzek's formula for a powder's areas at 532 nm and 300 K, off resonance", "program": "The DFT code, with our own scripts for the modes, their symmetries and their areas", "known_error": "In our tests on 40 insulators, half of 110 measured Raman lines were met within 1.4%, and nine in ten within 7%; the line of largest area was the one that is measured strongest in 8 of 10 crystals (whose spectra we took from memory), and no efficiency was set against a measured one."}, "notes": ["Strongest means of largest area. Widths aren't calculated, and a narrow line may stand taller.", "Only a few kinds of bond are examined in naming a mode's motion, so it may also stretch others.", "Stability away from Γ wasn't calculated.", "The values leave out spin–orbit coupling.", "The remaining notes are on the crystal's structure and ground state.", "The gap in r²SCAN is typically 20 to 30% too narrow, by our tests."], "caution": "Some of these results are doubtful; see the notes after them.", "values": {"lines_allowed_by_symmetry": 13, "strongest_line_cm-1": 295, "strongest_line_percent_of_area": 42, "strongest_line_efficiency_1e-9_per_cm_per_sr": 2200, "total_efficiency_1e-9_per_cm_per_sr": 5200, "lines": [{"frequency_cm-1": 46, "symmetry": "E", "area_percent_of_strongest": null, "kinetic_energy_and_motion": "Hg 92%"}, {"frequency_cm-1": 55, "symmetry": "B1", "area_percent_of_strongest": "<1", "kinetic_energy_and_motion": "Hg 97%"}, {"frequency_cm-1": 64, "symmetry": "B2", "area_percent_of_strongest": 88, "kinetic_energy_and_motion": "S 61%, Hg 25%"}, {"frequency_cm-1": 140, "symmetry": "E", "area_percent_of_strongest": 11, "kinetic_energy_and_motion": "S 63%, Hg 25%"}, {"frequency_cm-1": 258, "symmetry": "E", "area_percent_of_strongest": 3, "kinetic_energy_and_motion": "S 93%"}, {"frequency_cm-1": 279, "symmetry": "E", "area_percent_of_strongest": 10, "kinetic_energy_and_motion": "S 87%"}, {"frequency_cm-1": 283, "symmetry": "B2", "area_percent_of_strongest": 20, "kinetic_energy_and_motion": "S 92%"}, {"frequency_cm-1": 295, "symmetry": "A1", "area_percent_of_strongest": 100, "kinetic_energy_and_motion": "S 100%"}, {"frequency_cm-1": 301, "symmetry": "B1", "area_percent_of_strongest": "<1", "kinetic_energy_and_motion": "S 95%"}, {"frequency_cm-1": 471, "symmetry": "E", "area_percent_of_strongest": 1, "kinetic_energy_and_motion": "Be 85%, S 15%; stretches Be–S"}, {"frequency_cm-1": 504, "symmetry": "B2", "area_percent_of_strongest": "<1", "kinetic_energy_and_motion": "Be 76%, S 24%; stretches Be–S"}, {"frequency_cm-1": 517, "symmetry": "E", "area_percent_of_strongest": 1, "kinetic_energy_and_motion": "Be 89%; stretches Be–S"}, {"frequency_cm-1": 522, "symmetry": "B1", "area_percent_of_strongest": 3, "kinetic_energy_and_motion": "Be 97%; stretches Be–S"}], "optical_modes_by_where_symmetry_allows_them": {"Raman": "A1 + 3B1", "Raman and infrared": "3B2 + 6E", "neither Raman nor infrared": "2A2"}, "mean_electronic_permittivity": 6.67}, "structure": {"cell": {"a": 5.481, "c": 10.228}, "sites": [["Hg", "4a", 0, 0, 0], ["Be", "4b", 0, 0, 0.5], ["S", "8d", 0.3182, 0.25, 0.125]], "relaxed_in": "r²SCAN", "starting_structure": "a calculated one from the Alexandria database"}, "ground_state": {"method": "r²SCAN", "program": "dft", "energy_above_hull_meV_per_atom": 45, "magnetic_order": "none"}, "notes_on_the_results": {"notes": ["Its lines under 50 cm⁻¹ aren't counted among the strongest, in the shares or in the efficiencies. They lie close to the laser's own line, and their areas go nearly as the inverse square of an unsure frequency. As calculated, and in percent of the strongest line above 50 cm⁻¹, the area is 26 at 46 cm⁻¹.", "The line at 64 cm⁻¹ is 88% as strong as the strongest, so a small error could make them change places.", "In the vibration at 295 cm⁻¹, with the largest move of an atom taken as 0.1 Å, the first-order changes of length include +0.05 Å for Be–S (2.12 Å long) and −0.07 Å for Hg–S (2.56 Å long).", "With a least direct gap of only 1.89 eV in r²SCAN, the Raman strengths are rough, and in our test a gap of 1.2 eV gave ZnO the wrong strongest line. They grow fast as a gap narrows, so any error in the gap shows in them, and a laser of 2.33 eV that is near the real gap, or above it, gives other strengths, by resonance.", "Polar modes are given at their transverse frequencies, with only the Raman area that is scattered within about 15 cm⁻¹ of those. Their longitudinal and oblique waves scatter at other frequencies, up to 567 cm⁻¹, and are left out of the lines, the total and the shares."]}, "run_times": {"this_property": ["r²SCAN DFPT Γ-point phonons, permittivity and Born charges with their ground state (8 atoms, 5×5×5 k-mesh, further k-points of its own for the field's response): 23 s on 16 vCPUs (AMD EPYC).", "r²SCAN DFPT Γ-point phonons with their ground state (8 atoms, 432 k-points): 28 s on 16 vCPUs (AMD EPYC).", "r²SCAN DFPT Raman tensors and χ⁽²⁾ with their ground state (8 atoms, 5×5×5 k-mesh, 7×7×7 k-mesh for the density and further k-points of its own for the field's response): 2.6 min on 16 vCPUs (AMD EPYC).", "Together these used 55 vCPU-minutes."]}}